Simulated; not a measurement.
{"molecule": "Au(PH3)", "what": "The cross section and rate for the ionisation of (phosphine)gold by electrons, with its polarisability, in the gas", "formula": "H3AuP", "ligands": {"PH3": "phosphine"}, "about": "Each species is calculated as one molecule in vacuum, in its lowest form found. Molecules are chosen to fill series, and some have never been made.", "series": ["The ions of M(PH3), in the gas", "The ions of AuL (L neutral), in the gas"], "method": {"structure": "The lowest form found of the neutral, a doublet, from starts that the learned potential OrbMol-v2 proposed. It was relaxed in ωB97X-D3(BJ), in PySCF.", "cross_section": "The binary-encounter-Bethe (BEB) model of Kim and Rudd (Phys. Rev. A 50, 3954), a formula with no fitted constant, on the binding and kinetic energies of Hartree–Fock orbitals from PySCF 2.15.1. Those are in def2-TZVP. The level with the largest share (97%) of the orbital that ωB97X-D3(BJ)'s ion lacks is moved to ωB97M-V's vertical ionisation energy, as is any that lies above that, and the others keep Hartree–Fock's energies, which are often too deep. The rates depend strongly on those levels, so they're rougher than the peak. It's the total over all the ions that a collision gives, but leaves out excitation followed by autoionisation. Orbitals of like energies are listed together. Atoms beyond Ne have that basis uncontracted, and SBKJC core potentials, after Huo and Kim (Chem. Phys. Lett. 319, 576). Ionisation from those cores is left out.", "on_G₀W₀'s_levels": "The same sum, on ωB97X-D3(BJ)'s orbitals in that basis, with their binding energies from PySCF's G₀W₀ (density-fitted, by analytic continuation), and with no level moved. Each estimates a band of the photoelectron spectrum, without spin–orbit coupling, though beyond about 20 eV a real band often breaks up into satellites. Levels that DFT puts deeper than 40 eV only keep DFT's energies, and are marked so. A level's make-up is Löwdin's, in the free atoms' orbitals. Each spin has levels of its own, which only roughly stand for the ion's multiplets.", "dipole_and_polarisability": "ωB97M-V without its VV10 term, in PySCF, with all electrons in x2c-TZVPPall and diffuse functions. The polarisability is the electronic part alone, from the dipole in small static fields."}, "checks_against_measurements": ["On 1 measured peak cross section of a transition metal's compound, BEB on Hartree–Fock's levels is off by 0.30 Å² (2.0%), but that is too few to judge. BEB on G₀W₀'s levels is off by 9.7%.", "The rates, and the cross sections away from the peak, aren't checked.", "On 23 measured first photoelectron bands of transition metals' compounds (mostly closed shells), G₀W₀ is off by a mean of 0.25 eV (2.6%) and at most 0.7 eV, which passes the limit of 5% that was set beforehand. Their deeper levels aren't checked.", "On 16 measured polarisabilities (of hydrides, halides, three metallocenes and OsO4), ωB97M-V is off by a mean of 0.31 Å³ (3.6%), which passes the limit of 6% that was set beforehand, as do its trends. It had no case like this one, so this counts as unchecked."], "vertical_ionisation_energy_eV": {"ωB97M-V": 6.52, "PBE0-D3(BJ)": 6.7, "r²SCAN-D4": 6.91, "B2GP-PLYP-D3(BJ)": 6.68, "CCSD(T)": 6.71}, "Hartree–Fock_orbitals_[binding_eV,kinetic_eV,electrons]": [[6.1, 14.2, 1, "moved to the ionisation energy"], [10.3, 44.1, 1], [10.7, 44.3, 1], [12.2, 67.8, 6], [12.5, 65.0, 2], [14.5, 36.0, 1], [15.2, 37.1, 1], [15.8, 18.0, 4], [24.7, 10.5, 2], [74.8, 67.9, 6], [127.4, 52.3, 2]], "BEB_cross_section_Å²": {"8 eV": 0.442, "10 eV": 0.98, "12 eV": 1.54, "15 eV": 2.83, "20 eV": 5.23, "30 eV": 8.33, "50 eV": 10.6, "70 eV": 10.8, "100 eV": 10.4, "200 eV": 8.19, "500 eV": 4.82, "1000 eV": 2.93}, "its_peak": {"eV": 66, "Å²": 10.9}, "BEB_rate_coefficient_for_Maxwellian_electrons_m³_per_s": {"kT = 2 eV": {"value": 1.1e-15, "with_the_methods'_highest_and_lowest_ionisation_energies": [8.9e-16, 1.1e-15]}, "kT = 3 eV": {"value": 5.3e-15, "with_the_methods'_highest_and_lowest_ionisation_energies": [4.5e-15, 5.3e-15]}, "kT = 5 eV": {"value": 2.3e-14, "with_the_methods'_highest_and_lowest_ionisation_energies": [2.1e-14, 2.3e-14]}, "kT = 10 eV": {"value": 9.2e-14, "with_the_methods'_highest_and_lowest_ionisation_energies": [8.8e-14, 9.2e-14]}}, "on_G₀W₀'s_levels": {"G₀W₀_levels_[binding_eV,kinetic_eV,electrons,make-up]": [[6.5, 17.9, 1, "67% Au 6s"], [9.5, 46.9, 1, "57% Au 5d, 23% Au 6s"], [9.9, 48.1, 1, "59% Au 5d, 20% Au 6s"], [10.5, 66.7, 6, "98% Au 5d"], [10.8, 64.4, 2, "95% Au 5d"], [13.3, 31.4, 1, "50% P 3p, 34% Au 5d"], [13.8, 31.6, 1, "46% P 3p, 35% Au 5d"], [14.9, 17.6, 4, "47% H 1s, 46% P 3p"], [22.1, 10.5, 2, "58% P 3s, 36% H 1s"], [66.5, 68.7, 6, "100% Au 5p", "DFT's"], [115.2, 53.7, 2, "99% Au 5s", "DFT's"]], "BEB_cross_section_Å²": {"8 eV": 0.416, "10 eV": 0.94, "12 eV": 1.96, "15 eV": 3.65, "20 eV": 6.52, "30 eV": 10.0, "50 eV": 12.4, "70 eV": 12.6, "100 eV": 12.0, "200 eV": 9.38, "500 eV": 5.48, "1000 eV": 3.31}, "its_peak": {"eV": 64, "Å²": 12.6}, "BEB_rate_coefficient_for_Maxwellian_electrons_m³_per_s": {"kT = 2 eV": 1.3e-15, "kT = 3 eV": 6.2e-15, "kT = 5 eV": 2.8e-14, "kT = 10 eV": 1.1e-13}, "agreement": "Its first level, at 6.46 eV, is within 1% of ωB97M-V's vertical ionisation energy without its spin–orbit shift. Its peak is 16% above that on Hartree–Fock's levels, and its rate at kT = 3 eV is 18% above theirs."}, "in_ωB97M-V": {"dipole_moment_D": 3.92, "mean_polarisability_Å³": 11.5}, "atoms_in_ωB97X-D3(BJ)_Å": "Au 0.000 0.000 0.000; P 1.452 1.833 0.083; H 2.081 2.267 -1.100; H 2.595 1.773 0.903; H 0.964 3.080 0.516", "run_times": ["ωB97X-D3(BJ) relaxations of a neutral species, with its vibrations, and its single points in four functionals and with spin–orbit coupling, and its ions at that structure, its Hartree–Fock orbitals and its dipole in small fields, in PySCF (5 atoms): 333 s on 4 vCPUs (AMD EPYC).", "ωB97X-D3(BJ) single points of a neutral and its cation, with the neutral's Hartree–Fock orbitals and G0W0 levels, in PySCF (5 atoms): 45 s on 4 vCPUs (Intel Xeon)."]}